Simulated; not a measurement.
{"title": "Mg(C₅H₅)₂(g) + H* → MgC₅H₅* + C₅H₆(g), at a surface P atom on H-covered InP(001)-2×2", "sort": "exchange with a surface group", "process": "epitaxy on InP from the vapour, or its doping, pretreatment or contamination", "equation": "Mg(C₅H₅)₂(g) + H* → MgC₅H₅* + C₅H₆(g)", "surface": "H-covered InP(001)-2×2: rows of P dimers. One atom of each dimer bears H. The site is a surface P atom. In the equation, * marks a group on the surface.", "molecules": ["magnesocene"], "series": [{"series": "exchange with a surface group, as the reaction changes (crystal: InP; face: (001)-2×2; cover of the other sites: H; at a surface P atom)", "what_changes": "the reaction", "here": "Mg(C₅H₅)₂(g) + H* → MgC₅H₅* + C₅H₆(g)"}, {"series": "exchange with a surface group, as the crystal changes (reaction: Mg(C₅H₅)₂(g) + H* → MgC₅H₅* + C₅H₆(g); face: (001)-2×2; cover of the other sites: H; at a surface P atom)", "what_changes": "the crystal", "here": "InP"}], "method": {"slab": "The slab has 7 atomic layers, and was built at the bulk's r²SCAN+rVV10 lattice constants. Its lowest two layers are held, as is the underside's ending of H on three dangling bonds in four. The top's reconstruction and cover were chosen, and weren't tested against others. For this record DFT relaxed all but the 28 held atoms of the slab's 72 (In₂₄P₃₂H₁₆), in a periodic cell of 11.77 by 11.77 Å at 90° (1.39 nm²) that is 27.5 Å high.", "dft": "Plane-wave PAW DFT in our DFT code, with a cutoff of 510 eV (around which the plane waves fade out), a 2×2 mesh of k-points shifted from Γ by 0.5 and 0.5 of a step, Gaussian smearing of 0.02 eV and a dipole correction. Each gas is one molecule in a box, at the same cutoff. Structures were converged on r²SCAN+rVV10's own forces, to 0.03 eV/Å unless a doubt says otherwise, by our optimiser, in which a learned potential only chooses the next point. Each energy is then a single point with a search for lower electronic states, magnetic ones included. The values in HSE06-D3(BJ), rev-vdW-DF2, RPBE and ωB97M-V are such single points on r²SCAN+rVV10's structures, and not those methods' own minima or saddles. RPBE has no dispersion term, so can put a state that dispersion binds, as it does a large adsorbed molecule, far too high.", "search": "Paths were searched with the potential PET-MAD (PET-MAD-S 1.6, learned from r²SCAN without spin), with D3(BJ) added. From 1 choice of reacting atoms it relaxed 112 poses with the bonds half made, tried to climb from 16 of them to saddles, and drove the bonds from 10 other starts, and found 21 paths, repeats included. 3 of the lowest paths were then tried in DFT. The record gives one that runs downhill from the gas if there is one, and otherwise the lowest, preferring those without side reactions. Each saddle has a negative curvature in DFT, and was followed down on both sides. A lower path, or another reaction altogether, may exist. Any barrier between the gas and the path's start wasn't searched for in DFT.", "zero_point_terms": "They are harmonic, from the vibrations of 16 atoms at and around the reacting bonds, with all the others held. Each is for r²SCAN+rVV10's own states, and needn't suit a method whose value is between others. None is given for a value whose free molecule isn't wholly among those atoms.", "warnings": "The optimiser's points go through the program's interface for dynamics, which can warn of a trajectory's energy whenever the search jumps to an unrelated structure. A real change of electronic state at a given structure shows against its single point, and is then listed as a doubt."}, "known_errors": ["This sort of step hasn't been checked against measurements. Where 17 of our saddles' energies from the gas were set against experiments, mostly for small molecules on silicon and metals, r²SCAN+rVV10 was off by 0.38 eV on average (70% of their mean size), and too low in 16. On the same structures the error was 0.30 eV (55%) in rev-vdW-DF2, 0.28 eV (51%) in RPBE.", "In 94 random steps of this kind, a second search with two to four times the tries found a path more than 0.1 eV lower, or one with no barrier, in 6, where barriers averaged 1.0 eV. Six slower ones hadn't ended, and neither search can find a mechanism that wasn't among its routes.", "On our structures, mostly of non-metals, VASP's single points repeated 133 of r²SCAN+rVV10's barriers to 0.008 eV on average (1% of their mean size), and 159 reaction energies to 0.012 eV (1%). A finer k-mesh moved such values by under 0.01 eV on average (under 1%), and by 0.17 eV at most.", "Energies are electronic ones, extrapolated to no smearing, with no zero-point, thermal or entropy terms and no spin–orbit coupling. They hold for this slab and coverage, and the slab's size wasn't varied for this case."], "reacting_bonds": {"site_and_mechanism": "the molecule's C atom bonds to the surface group's H atom, and the rest of the molecule stays on the surface", "bonds_to_form": ["C74–H71"], "bonds_to_break": ["Mg73–C74", "P4–H71"], "pairs_that_the_search_drew_together": ["Mg73–P4"], "bonds_free_to_break_or_stay": ["Mg73–C75", "Mg73–C76", "Mg73–C77", "Mg73–C78"]}, "outcome": "One saddle was found on the path. The path's largest rise is from the path's start to the products apart.", "values": [{"quantity": "barrier", "definition": "The energy of the saddle less that of the path's start.", "eV": {"r²SCAN+rVV10": 0.73, "HSE06-D3(BJ)": 0.74, "rev-vdW-DF2": 0.65, "RPBE": 0.62, "ωB97M-V": 1.1}, "agreement": "The slab's 4 methods with dispersion span 0.45 eV, or 62% of r²SCAN+rVV10's value.", "zero_point_term_to_add_eV": {"r²SCAN+rVV10": -0.08}}, {"quantity": "saddle's energy from the gas", "definition": "The energy of the saddle less that of the reactants apart. It's negative where the saddle lies below the gas's level.", "eV": {"r²SCAN+rVV10": -0.18, "HSE06-D3(BJ)": -0.38, "rev-vdW-DF2": -0.14, "RPBE": 1.14, "ωB97M-V": 0.05}, "agreement": "The slab's 4 methods with dispersion disagree on the sign, and span 0.43 eV, or 239% of r²SCAN+rVV10's value. RPBE, without dispersion, has the opposite sign to r²SCAN+rVV10."}, {"quantity": "reverse barrier", "definition": "The energy of the saddle less that of the path's end.", "eV": {"r²SCAN+rVV10": 0.18, "HSE06-D3(BJ)": 0.22, "rev-vdW-DF2": 0.18, "RPBE": 0.17, "ωB97M-V": 0.47}, "agreement": "The slab's 4 methods with dispersion span 0.29 eV, or 161% of r²SCAN+rVV10's value.", "zero_point_term_to_add_eV": {"r²SCAN+rVV10": -0.14}}, {"quantity": "largest rise", "definition": "Each method's own largest rise from one state to a later one, between the reactants and the products, among the states that it calculated. In r²SCAN+rVV10 it's from the path's start to the products apart.", "eV": {"r²SCAN+rVV10": 1.06, "HSE06-D3(BJ)": 1.07, "rev-vdW-DF2": 0.88, "RPBE": 1.14, "ωB97M-V": 1.18}, "agreement": "The slab's 4 methods with dispersion span 0.30 eV, or 28% of r²SCAN+rVV10's value.", "zero_point_term_to_add_eV": {"r²SCAN+rVV10": 0.03}}, {"quantity": "adsorption energy", "definition": "The energy of the path's start less that of the reactants apart. It's negative where the gas binds, before it reacts. Only places near the reacting sites were searched.", "eV": {"r²SCAN+rVV10": -0.91, "HSE06-D3(BJ)": -1.12, "rev-vdW-DF2": -0.79, "RPBE": 0.52, "ωB97M-V": -1.05}, "agreement": "The slab's 4 methods with dispersion agree on the sign, and span 0.33 eV, or 36% of r²SCAN+rVV10's value. RPBE, without dispersion, has the opposite sign to r²SCAN+rVV10."}, {"quantity": "reaction energy", "definition": "The energy of the products apart less that of the reactants apart. It's negative where the step releases energy. The surface after was relaxed from this path's end, and may not be in its lowest form.", "eV": {"r²SCAN+rVV10": 0.15, "HSE06-D3(BJ)": -0.05, "rev-vdW-DF2": 0.09, "RPBE": 0.16, "ωB97M-V": 0.13}, "agreement": "The slab's 4 methods with dispersion disagree on the sign, and span 0.20 eV, or 133% of r²SCAN+rVV10's value. RPBE, without dispersion, has the same sign as r²SCAN+rVV10."}, {"quantity": "reaction energy before anything leaves", "definition": "The energy of the path's end less that of the reactants apart.", "eV": {"r²SCAN+rVV10": -0.36, "HSE06-D3(BJ)": -0.59, "rev-vdW-DF2": -0.32, "RPBE": 0.98, "ωB97M-V": -0.42}, "agreement": "The slab's 4 methods with dispersion agree on the sign, and span 0.27 eV, or 75% of r²SCAN+rVV10's value. RPBE, without dispersion, has the opposite sign to r²SCAN+rVV10."}, {"quantity": "desorption energy of what leaves", "definition": "The energy of the products apart less that of the path's end. It includes the surface's relaxation afterwards, and no barrier to it was searched for.", "eV": {"r²SCAN+rVV10": 0.51, "HSE06-D3(BJ)": 0.54, "rev-vdW-DF2": 0.41, "RPBE": -0.82, "ωB97M-V": 0.55}, "agreement": "The slab's 4 methods with dispersion agree on the sign, and span 0.14 eV, or 27% of r²SCAN+rVV10's value. RPBE, without dispersion, has the opposite sign to r²SCAN+rVV10.", "zero_point_term_to_add_eV": {"r²SCAN+rVV10": -0.02}}], "rate_constants": {"about": "log₁₀ of rates in s⁻¹ over one saddle at one site, by harmonic transition-state theory. Each takes its method's energies, and r²SCAN+rVV10's quantum vibrations of the atoms that the zero-point terms cover, with those under 50 cm⁻¹ raised to that. The spread is that of the methods with dispersion. It isn't the whole error, since tunnelling, other paths, anharmonic motion and the other atoms' entropy are left out. None is given where a barrier is too low for the theory, or from a molecule that the method binds by under 3kT. They haven't been checked against measurements, and aren't rates of growth or etching.", "tables": [{"of": "From the path's start over the saddle. The molecule can desorb instead, so this doesn't rank gases by how readily they react. The products lie above this saddle, so the whole step can be far slower.", "rates": [{"celsius": 400, "log10_per_second": {"r²SCAN+rVV10": 7.8, "HSE06-D3(BJ)": 7.7, "rev-vdW-DF2": 8.4, "RPBE": null, "ωB97M-V": 5.0}, "spread_in_decades": 3.4}, {"celsius": 550, "log10_per_second": {"r²SCAN+rVV10": 8.7, "HSE06-D3(BJ)": 8.6, "rev-vdW-DF2": 9.2, "RPBE": null, "ωB97M-V": 6.4}, "spread_in_decades": 2.8}, {"celsius": 700, "log10_per_second": {"r²SCAN+rVV10": 9.3, "HSE06-D3(BJ)": 9.2, "rev-vdW-DF2": 9.7, "RPBE": null, "ωB97M-V": 7.4}, "spread_in_decades": 2.3}]}, {"of": "Backwards from the path's end over the saddle. The molecule can desorb instead, so this doesn't rank gases by how readily they react.", "rates": [{"celsius": 400, "log10_per_second": {"r²SCAN+rVV10": null, "HSE06-D3(BJ)": 12.0, "rev-vdW-DF2": null, "RPBE": null, "ωB97M-V": 10.1}}, {"celsius": 550, "log10_per_second": {"r²SCAN+rVV10": null, "HSE06-D3(BJ)": 12.2, "rev-vdW-DF2": null, "RPBE": null, "ωB97M-V": 10.6}}, {"celsius": 700, "log10_per_second": {"r²SCAN+rVV10": null, "HSE06-D3(BJ)": 12.3, "rev-vdW-DF2": null, "RPBE": null, "ωB97M-V": 10.9}}]}]}, "states": {"about": "All of these are r²SCAN+rVV10's, unless a key names another method. An atom's number is its place in the cell, and a bonded neighbour is any atom within about 1.3 times the sum of the covalent radii, which at a saddle can be a mere contact. Energies count from the surface before the step, with any arriving gas far away. An imaginary wavenumber is from DFT's curvature along a direction that the optimiser's model gave, so its size is a lower limit. Stiff vibrations are the harmonic ones above 1300 cm⁻¹, of the atoms around the reacting bonds alone. Bader's charges are left out where their basins were doubtful, and on a slab with covalent bonds between like atoms, where their signs can mislead. Löwdin's are on another scale, and are too positive by the electrons that their orbitals miss, as their mean shows. A slab's gap and edges are those of the whole thin slab at its k-points, surface states and underside included, so they aren't the material's own. Those points omit Γ, so they can overstate even the slab's gap, and serve only to compare states. Where a molecule has no bound empty level, its LUMO is a state of its box. The dipole is the whole cell's, and is positive where its positive end is on top.", "in_order": [{"state": "the surface before the step", "is": "a minimum", "lengths_Å": {"P4–H71": 1.42}, "stiff_vibrations_per_cm": [2394], "bonded_neighbours_Å": {"P4": "H71 1.42, P5 2.24, In14 2.64, In12 2.64", "H71": "P4 1.42"}, "loewdin_charges_e": {"P4": 0.06, "H71": 0.06, "mean of all atoms": 0.03}, "gap_eV": {"r²SCAN+rVV10": 1.47, "HSE06-D3(BJ)": 1.91}, "band_edges_from_the_vacuum_eV": {"r²SCAN+rVV10": {"highest_filled": -5.06, "lowest_empty": -3.59}, "HSE06-D3(BJ)": {"highest_filled": -5.31, "lowest_empty": -3.4}}, "dipole_e_Å": -0.2}, {"state": "the arriving gas", "is": "a molecule of MgC₁₀H₁₀", "lengths_Å": {"Mg73–C74": 2.32, "Mg73–C75": 2.32, "Mg73–C76": 2.32, "Mg73–C77": 2.32, "Mg73–C78": 2.32}, "bonded_neighbours_Å": {"Mg73": "10 C at 2.32 to 2.32", "C74": "H79 1.08, C78 1.42, C75 1.42, Mg73 2.32", "C75": "H80 1.08, C76 1.42, C74 1.42, Mg73 2.32", "C76": "H81 1.08, C75 1.42, C77 1.42, Mg73 2.32", "C77": "H82 1.08, C78 1.42, C76 1.42, Mg73 2.32", "C78": "H83 1.08, C74 1.42, C77 1.42, Mg73 2.32"}, "loewdin_charges_e": {"Mg73": 1.8, "C74": -0.29, "C75": -0.3, "C76": -0.3, "C77": -0.3, "C78": -0.3, "mean of all atoms": 0.04}, "homo_lumo_gap_eV": {"r²SCAN+rVV10": 5.24, "HSE06-D3(BJ)": 5.37}}, {"state": "the path's start", "is": "a minimum", "energy_eV": -0.91, "lengths_Å": {"C74–H71": 2.9, "Mg73–C74": 2.4, "P4–H71": 1.41, "Mg73–P4": 4.31, "Mg73–C75": 2.37, "Mg73–C76": 2.36, "Mg73–C77": 2.37, "Mg73–C78": 2.4}, "bonded_neighbours_Å": {"P4": "H71 1.41, P5 2.24, In14 2.63, In12 2.64", "H71": "P4 1.41", "Mg73": "10 C at 2.36 to 2.56, P5 2.67", "C74": "H79 1.08, C78 1.42, C75 1.42, Mg73 2.40", "C75": "H80 1.08, C76 1.42, C74 1.42, Mg73 2.37", "C76": "H81 1.08, C77 1.41, C75 1.42, Mg73 2.36", "C77": "H82 1.08, C76 1.41, C78 1.42, Mg73 2.37", "C78": "H83 1.08, C74 1.42, C77 1.42, Mg73 2.40"}, "loewdin_charges_e": {"P4": 0.05, "H71": 0.05, "Mg73": 1.71, "C74": -0.28, "C75": -0.3, "C76": -0.28, "C77": -0.3, "C78": -0.28, "mean of all atoms": 0.03}, "gap_eV": {"r²SCAN+rVV10": 1.53, "HSE06-D3(BJ)": 1.99}, "dipole_e_Å": -0.37, "other_bonds_since_the_reactants": "P5–Mg73 formed"}, {"state": "the saddle", "is": "a saddle", "energy_eV": -0.18, "lengths_Å": {"C74–H71": 1.4, "Mg73–C74": 3.3, "P4–H71": 1.72, "Mg73–P4": 4.04, "Mg73–C75": 2.94, "Mg73–C76": 2.33, "Mg73–C77": 2.37, "Mg73–C78": 2.99}, "angles_deg": {"Mg73–C74–H71": 79, "P4–H71–C74": 176}, "imaginary_wavenumber_per_cm": 801, "bonded_neighbours_Å": {"P4": "H71 1.72, P5 2.22, In14 2.60, In12 2.61", "H71": "C74 1.40, P4 1.72", "Mg73": "C76 2.33, C87 2.37, C77 2.37, C86 2.38, C88 2.39, C85 2.42, C84 2.43, P5 2.51", "C74": "H79 1.09, H71 1.40, C75 1.44, C78 1.44", "C75": "H80 1.08, C76 1.39, C74 1.44", "C76": "H81 1.08, C75 1.39, C77 1.45, Mg73 2.33", "C77": "H82 1.08, C78 1.39, C76 1.45, Mg73 2.37", "C78": "H83 1.08, C77 1.39, C74 1.44"}, "loewdin_charges_e": {"P4": -0.11, "H71": 0.15, "Mg73": 1.64, "C74": -0.26, "C75": -0.17, "C76": -0.31, "C77": -0.3, "C78": -0.16, "mean of all atoms": 0.03}, "gap_eV": {"r²SCAN+rVV10": 1.51, "HSE06-D3(BJ)": 1.95}, "dipole_e_Å": 0.11, "other_bonds_since_the_reactants": "P5–Mg73 formed"}, {"state": "the path's end", "is": "a minimum", "energy_eV": -0.36, "lengths_Å": {"C74–H71": 1.12, "Mg73–C74": 3.13, "P4–H71": 2.31, "Mg73–P4": 4.13, "Mg73–C75": 2.78, "Mg73–C76": 2.46, "Mg73–C77": 2.56, "Mg73–C78": 2.95}, "bonded_neighbours_Å": {"P4": "P5 2.22, In14 2.57, In12 2.58", "H71": "C74 1.12", "Mg73": "C88 2.35, C87 2.36, C86 2.37, C84 2.38, C85 2.38, C76 2.46, C77 2.56, P5 2.49", "C74": "H79 1.10, H71 1.12, C78 1.48, C75 1.48", "C75": "H80 1.08, C76 1.36, C74 1.48", "C76": "H81 1.08, C75 1.36, C77 1.47, Mg73 2.46", "C77": "H82 1.08, C78 1.36, C76 1.47, Mg73 2.56", "C78": "H83 1.08, C77 1.36, C74 1.48"}, "loewdin_charges_e": {"P4": -0.25, "H71": 0.21, "Mg73": 1.62, "C74": -0.28, "C75": -0.15, "C76": -0.23, "C77": -0.23, "C78": -0.11, "mean of all atoms": 0.03}, "gap_eV": {"r²SCAN+rVV10": 1.47, "HSE06-D3(BJ)": 1.9}, "dipole_e_Å": 0.68, "other_bonds_since_the_reactants": "P5–Mg73 formed"}, {"state": "the surface after the step", "is": "a minimum", "lengths_Å": {"Mg73–P4": 2.51}, "bonded_neighbours_Å": {"P4": "P5 2.28, Mg73 2.51, In14 2.59, In12 2.60", "Mg73": "C86 2.30, C85 2.31, C87 2.31, C88 2.31, C84 2.31, P4 2.51, P5 2.57"}, "loewdin_charges_e": {"P4": -0.42, "Mg73": 1.64, "mean of all atoms": 0.03}, "gap_eV": {"r²SCAN+rVV10": 1.47, "HSE06-D3(BJ)": 1.9}, "band_edges_from_the_vacuum_eV": {"r²SCAN+rVV10": {"highest_filled": -5.0, "lowest_empty": -3.53}, "HSE06-D3(BJ)": {"highest_filled": -5.25, "lowest_empty": -3.35}}, "dipole_e_Å": -0.16, "other_bonds_since_the_reactants": "P5–Mg73 formed"}, {"state": "the leaving gas", "is": "a molecule of C₅H₆", "lengths_Å": {"C74–H71": 1.1}, "bonded_neighbours_Å": {"H71": "C74 1.10", "C74": "H71 1.10, H79 1.10, C75 1.50, C78 1.50", "C75": "H80 1.08, C76 1.35, C74 1.50", "C76": "H81 1.08, C75 1.35, C77 1.46", "C77": "H82 1.08, C78 1.35, C76 1.46", "C78": "H83 1.08, C77 1.35, C74 1.50"}, "loewdin_charges_e": {"H71": 0.23, "C74": -0.28, "C75": -0.14, "C76": -0.14, "C77": -0.14, "C78": -0.14, "mean of all atoms": 0.04}, "homo_lumo_gap_eV": {"r²SCAN+rVV10": 4.15, "HSE06-D3(BJ)": 5.0}}]}, "structures": {"about": "Positions in Å of the reacting groups and the atoms that hold them, with the vacuum along +z. The slab is periodic in its plane, so two bonded atoms may be printed a cell apart. The minima and saddles are r²SCAN+rVV10's.", "the path's start": "P4 6.69 5.17 15.44; P5 5.12 6.75 15.68; In12 5.68 3.03 14.29; In14 8.82 6.19 14.27; H71 7.00 4.90 16.79; Mg73 4.46 7.77 18.06; C74 5.59 5.93 19.10; C75 4.61 6.43 20.00; C76 4.97 7.75 20.36; C77 6.16 8.07 19.68; C78 6.55 6.95 18.90; H79 5.59 4.94 18.67; H80 3.75 5.88 20.37; H81 4.43 8.39 21.04; H82 6.71 9.00 19.76; H83 7.43 6.89 18.28; C84 3.05 8.93 16.26; C85 2.18 8.27 17.15; C86 2.34 8.87 18.43; C87 3.32 9.88 18.32; C88 3.78 9.91 16.98; H89 3.14 8.74 15.20; H90 1.49 7.48 16.91; H91 1.81 8.60 19.33; H92 3.67 10.52 19.12; H93 4.53 10.58 16.59", "the saddle": "P4 6.75 5.11 15.61; P5 5.18 6.68 15.59; In12 5.73 3.09 14.32; In14 8.75 6.14 14.31; H71 6.81 5.29 17.32; Mg73 4.44 7.59 17.81; C74 6.85 5.53 18.70; C75 5.55 5.30 19.27; C76 5.06 6.50 19.77; C77 6.06 7.52 19.53; C78 7.14 6.92 18.90; H79 7.64 4.77 18.75; H80 5.05 4.34 19.31; H81 4.14 6.63 20.32; H82 6.00 8.55 19.86; H83 8.06 7.42 18.60; C84 2.99 8.92 16.38; C85 2.16 8.10 17.19; C86 2.36 8.49 18.54; C87 3.32 9.53 18.56; C88 3.71 9.79 17.22; H89 3.06 8.87 15.30; H90 1.48 7.34 16.84; H91 1.85 8.08 19.39; H92 3.66 10.06 19.43; H93 4.42 10.55 16.91", "the path's end": "P4 6.82 5.03 15.71; P5 5.25 6.61 15.66; In12 5.77 3.13 14.32; In14 8.71 6.09 14.32; H71 6.77 5.57 17.95; Mg73 4.46 7.76 17.73; C74 6.79 6.07 18.96; C75 5.49 6.06 19.68; C76 5.17 7.33 20.04; C77 6.21 8.24 19.54; C78 7.16 7.50 18.90; H79 7.54 5.47 19.49; H80 4.92 5.17 19.91; H81 4.31 7.64 20.61; H82 6.22 9.31 19.67; H83 8.05 7.87 18.41; C84 2.99 8.98 16.32; C85 2.18 8.19 17.16; C86 2.39 8.63 18.50; C87 3.33 9.69 18.47; C88 3.71 9.90 17.12; H89 3.06 8.89 15.24; H90 1.51 7.40 16.85; H91 1.89 8.24 19.37; H92 3.67 10.26 19.32; H93 4.39 10.66 16.77"}, "run_times": ["relaxations with the learned potential PET-MAD and D3(BJ) (72 atoms): 21 s on 8 vCPUs (AMD EPYC).", "search for the step's paths with the learned potential PET-MAD and D3(BJ) (93 atoms): 2,120 s on 16 vCPUs (AMD EPYC).", "r²SCAN+rVV10 relaxation in our DFT code, with the learned potential PET-MAD choosing the steps, 5 runs (72 to 93 atoms): 38 to 252 s each on 16 vCPUs (AMD EPYC, Intel Xeon).", "r²SCAN+rVV10 single point in our DFT code, with a search for lower electronic states, 8 runs (72 to 93 atoms): 74 to 151 s each on 16 vCPUs (AMD EPYC).", "r²SCAN+rVV10 relaxation of a molecule in our DFT code, with the learned potential PET-MAD choosing the steps, 2 runs (11 to 21 atoms): 23 to 46 s each on 8 vCPUs (AMD EPYC).", "r²SCAN+rVV10 single point of a molecule in our DFT code, with a search for lower electronic states, 2 runs (11 to 21 atoms): 33 to 45 s each on 8 vCPUs (AMD EPYC).", "r²SCAN+rVV10 search for saddles and their ends in our DFT code, with the learned potential PET-MAD choosing the steps (93 atoms): 750 s on 16 vCPUs (AMD EPYC).", "rev-vdW-DF2 single point of a molecule in our DFT code, with a search for lower electronic states, 2 runs (11 to 21 atoms): 19 to 21 s each on 8 vCPUs (AMD EPYC).", "RPBE single point of a molecule in our DFT code, with a search for lower electronic states, 2 runs (11 to 21 atoms): 10 to 12 s each on 8 vCPUs (AMD EPYC).", "HSE06-D3(BJ) single point of a molecule in our DFT code, with a search for lower electronic states (21 atoms): 11 s on one H200.", "ωB97M-V single point of a molecule in our DFT code, with a search for lower electronic states (21 atoms): 17 s on one H200.", "HSE06-D3(BJ) single point of a molecule in our DFT code, with a search for lower electronic states (11 atoms): 27 s on 8 vCPUs (AMD EPYC).", "ωB97M-V single point of a molecule in our DFT code, with a search for lower electronic states (11 atoms): 70 s on 8 vCPUs (AMD EPYC).", "rev-vdW-DF2 single point in our DFT code, with a search for lower electronic states (72 atoms): 45 s on 16 vCPUs (AMD EPYC).", "RPBE single point in our DFT code, with a search for lower electronic states (72 atoms): 36 s on 16 vCPUs (AMD EPYC).", "HSE06-D3(BJ) single point in our DFT code, with a search for lower electronic states (72 atoms): 21 s on one H200.", "ωB97M-V single point in our DFT code, with a search for lower electronic states (72 atoms): 55 s on one H200.", "rev-vdW-DF2 single points on 4 structures in our DFT code, with a search for lower electronic states (93 atoms): 279 s on 16 vCPUs (AMD EPYC).", "RPBE single points on 4 structures in our DFT code, with a search for lower electronic states (93 atoms): 246 s on 16 vCPUs (AMD EPYC).", "HSE06-D3(BJ) single points on 4 structures in our DFT code, with a search for lower electronic states (93 atoms): 81 s on one H200.", "ωB97M-V single points on 4 structures in our DFT code, with a search for lower electronic states (93 atoms): 242 s on one H200.", "r²SCAN+rVV10 force constants by finite differences in our DFT code, 5 runs (72 to 93 atoms): 269 to 1,383 s each on 16 vCPUs (AMD EPYC).", "r²SCAN+rVV10 force constants by finite differences in our DFT code, 2 runs (11 to 21 atoms): 207 to 227 s each on 8 vCPUs (AMD EPYC)."]}